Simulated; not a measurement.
{"formula": "CsLiHgS2", "space_group": "Cmme", "property": "point defect", "of": {"defect": "Li on Hg's site"}, "method": {"name": "r²SCAN+rVV10 supercell at one k-point, searched from several starting structures in PBEsol, corrected for its size, and set against HSE06's band edges", "program": "VASP 6.6.1, with our DFT code for the band edges and the permittivity, and pydefect 0.10.1 for the correction", "known_error": "This sort of defect wasn't checked systematically, but donors' levels deeper than 0.1 eV were 0.4 eV from measured ones on average, and anion vacancies' 0.6 eV, and localised holes were up to 0.8 eV too deep; formation energies were 0.5 eV off for Schottky and Frenkel pairs, nearly all in halides, and a like calculation of neutral oxygen vacancies was 0.8 eV off."}, "notes": ["Charges from +3 to −1 were calculated, in a supercell of 50 atoms whose images lie 9.9 Å apart. There, at one mean-value k-point, away from Γ, VASP relaxed 20 defect structures with PBEsol, and then, with r²SCAN+rVV10, the best at each charge that the defect held. A relaxation stops, often at its first step in the second functional, once it is predicted to gain under 4 meV more in the first or 8 meV in the second, and that gain is counted. One that runs out of steps may have up to 50 meV left. The size correction (after Kumagai and Oba) uses a static permittivity of 7.2 to 9.1 by axis.", "The remaining notes are on the crystal's structure and ground state.", "The gap in r²SCAN+rVV10 is typically 20 to 30% too narrow, by our tests.", "With spin–orbit coupling a gap in r²SCAN+rVV10 is usually too narrow, so it needn't be nearer the real one than the gap without."], "caution": "Some of these results are doubtful; see the notes after them.", "structure": {"cell": {"a": 6.146, "b": 14.265, "c": 6.137}, "sites": [["Cs", "4g", 0, 0.25, 0.26], ["Li", "4a", 0.25, 0, 0], ["Hg", "4d", 0, 0, 0.5], ["S", "8m", 0, 0.1057, 0.7886]], "relaxed_in": "r²SCAN+rVV10", "starting_structure": "a guess, made by putting other elements into another crystal's structure, and relaxing or resizing it with learned potentials"}, "values": {"host_band_gap_eV": 3.49, "stable_charges": [1, 0, -1], "transition_levels": [{"charges": "+1/0", "above_valence_band_eV": 0.98, "below_conduction_band_eV": 2.51}, {"charges": "0/-1", "above_valence_band_eV": 1.11, "below_conduction_band_eV": 2.38, "kind": "hole localised at the defect"}], "formation_energy_with_fermi_level_at_valence_band_top_eV": {"+1": 0.39, "0": 1.36, "-1": 2.48}, "formation_energy_with_fermi_level_in_mid_gap_eV": 0.73, "growth_for_these_energies": {"favours_the_defect": "most", "chemical_potentials_from_elements_at_0_K_eV": {"Li": -2.06, "Hg": -0.54}, "in_equilibrium_with": ["solid Li₂S from the Materials Project", "solid Cs₂HgS₂ (structure by analogy)", "solid Cs₂S₃ from the Materials Project"]}, "opposite_growth": {"chemical_potentials_from_elements_at_0_K_eV": {"Li": -1.98, "Hg": 0.0}, "in_equilibrium_with": ["elemental Hg", "solid Cs₂Hg₃S₄ from the Materials Project"], "adds_to_formation_energy_eV": 0.46}, "unpaired_electrons": {"+1": 0, "0": 1, "-1": 0}, "capture_of_a_carrier": {"charge_before": 0, "captures": "electron", "zero_phonon_line_eV": 2.38, "relaxation_energy_eV": 0.58, "mean_phonon_energy_meV": 30, "huang_rhys_factor": 19.6, "classical_barrier_to_nonradiative_capture_eV": 1.39, "emission_peak_if_radiative_eV": 1.8, "emission_width_at_300_K_eV": 0.43}}, "ground_state": {"method": "r²SCAN+rVV10", "program": "our DFT code", "energy_above_hull_meV_per_atom": 0, "magnetic_order": "none"}, "notes_on_the_results": {"notes": ["Aligned by the mean electrostatic potential, HSE06's valence-band top lies 0.43 eV below r²SCAN+rVV10's, and its conduction-band bottom 0.18 eV above r²SCAN+rVV10's, whose gap is 2.88 eV with the supercell's settings. These values leave out spin–orbit coupling, which narrows the ground state's gap by 0.20 eV. Unless it is said below, a deep level stays put while those edges move, so its depth changes by that edge's shift.", "At the level (0/−1) the hole is localised on a single S (one with 4 Cs and 3 Li neighbours). Its energy is taken from the orbital that it empties, in the distorted cell with that orbital filled, since r²SCAN would spread it out, and moves with the valence-band top from r²SCAN to HSE06.", "At a charge of −1, it has 3 S at 2.28 to 2.77 Å and 1 Hg at 2.70 Å, where Hg had 2 S at 2.33 Å, and lies 0.8 Å off the site, and one Hg atom has moved 0.7 Å towards the defect's site. At a charge of +1, it has 4 S at 2.38 to 2.55 Å, 1 Hg at 2.80 Å and 1 Li at 2.87 Å, where Hg had 2 S at 2.33 Å, and lies 1.2 Å off the site, and one Hg atom has moved 1.7 Å off its site, and two S have formed a bond of 2.14 Å. At a charge of 0 the defect has the localised hole. 71% of its orbital is on one S, with 16% in all on two more S nearby. The first S's 3 bonds to Li, of 2.30 to 2.49 Å, lengthen by between 0.04 and 0.10 Å, and its 4 bonds to Cs, of 3.68 to 3.87 Å, lengthen by between 0.07 and 0.29 Å.", "At a charge of 0 the defect can capture an electron from the conduction-band bottom, which frees 2.38 eV. The atoms then move, by 5.6 amu^½ Å in mass-weighted distance, and give 0.58 eV to phonons, so the emission peaks at 1.80 eV. Of that relaxation, 0.19 eV is the correction for the cell's size, mostly for the ions' polarisation beyond it. The motion and its forces are only those within the cell. By the forces that set off that motion, the phonons' mean energy is 30 meV, and so the Huang–Rhys factor is 20. That makes the band 0.31 eV wide at half its height in the cold, and 0.43 eV at 300 K. The two states' parabolas cross 1.4 eV up, which is the classical barrier to capture without light. Any error in HSE06's gap passes into these energies. Stiff modes rule the phonons' mean energy, so the Huang–Rhys factor is a lower bound. The electron is taken from its band's edge, though by this method it first traps itself in this crystal, by 0.42 eV, which would lower the zero-phonon line by as much. In our tests in GaN, this method's emission peaks were 0.15 to 0.9 eV too low.", "By this method a hole also traps itself in the perfect crystal, by 0.19 eV, so no more than the rest of its depth binds it to the defect.", "With the Fermi level less than 1.01 eV below the conduction-band bottom its energy is below zero, so it would form until it had pushed the Fermi level back.", "The charge 0 is stable by only 0.07 eV, which is within this method's error, so it may not be stable at all. This Li has no valence electron left to give once the defect's charge is −1, so at +1 the further holes are on the host's atoms. Only the nearest neighbours are listed, so longer bonds may be left out. HSE06 often makes so wide a gap too narrow, by a few tenths of an eV or, in the widest, by over 2 eV, so levels may lie further from one edge or both than is given, and one just inside the true gap may be missed. The edges' error also passes into the formation energies of charged states, and of those with a shallow or localised carrier.", "The remaining notes are on the crystal's structure and ground state.", "Learned potentials relaxed some other structures of this formula and put them higher, and DFT didn't calculate them, so one may still be lower."]}, "run_times": {"this_property": ["Our DFT code, r²SCAN single point, 2 runs (10 atoms): 8 s (36 k-points) and 15 s (144 k-points) on 4 vCPUs (Intel Xeon).", "Our DFT code, r²SCAN single point with band energies, 4 runs (10 atoms): from 5 s (90 k-points, bands at 4 k-points) to 22 s (36 k-points, bands at 64 k-points) on 4 vCPUs, summing to 54 s.", "Our DFT code, HSE06 single point with band energies (10 atoms, 36 k-points, bands at 4 k-points): 46 s on 16 vCPUs (AMD EPYC).", "Our DFT code, r²SCAN DFPT Γ-point phonons, permittivity and Born charges with their ground state (10 atoms, 36 k-points, further k-points of its own for the field's response): 15 s on 16 vCPUs (AMD EPYC).", "pydefect, finite-size charge corrections, 28 runs: 1 to 5 s each on 4 vCPUs, summing to 67 s.", "Its runs, timed or not, include those on the perfect crystal, and any on an element, but not those behind its hull of competing phases."]}}